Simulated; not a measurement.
{"formula": "LaPdAuAl2", "space_group": "P4/nmm", "property": "electric field gradients and quadrupole couplings", "method": {"name": "r²SCAN", "program": "our DFT code", "known_error": "These runs use's own PAW data, which differ from the ground state's."}, "notes": ["The gradients are for atoms at rest. Vzz is the tensor's principal value of largest size. A coupling is the size of eQVzz/h, for the isotope's tabulated quadrupole moment Q (Stone, IAEA, INDC(NDS)-0833, 2021). A site's number counts its element's sites in the structure's order.", "Spin–orbit coupling is left out, which can move the gradients at and beside Au. In our tests it moved some heavy elements' by next to nothing, and Bi's in Bi₂Se₃ by over half.", "At La, Pd, Al1 and Al2, a coarser mesh of k-points may change the gradient by up to a quarter, or by 0.04 × 10²¹ V/m² where it is small."], "structure": {"origin_choice": 2, "cell": {"a": 4.426, "c": 10.33}, "sites": [["La", "2c", 0.25, 0.25, 0.2475], ["Pd", "2a", 0.75, 0.25, 0], ["Au", "2c", 0.25, 0.25, 0.6349], ["Al", "2b", 0.75, 0.25, 0.5], ["Al", "2c", 0.25, 0.25, 0.8843]], "relaxed_in": "r²SCAN", "starting_structure": "a calculated one from the Open Quantum Materials Database"}, "values": {"sites": {"La": {"Vzz_1e21_V_per_m2": 5.47, "asymmetry": 0.0, "isotope": "139La", "quadrupole_coupling_size_MHz": 27.3, "highest_NQR_line_MHz": 5.84}, "Pd": {"Vzz_1e21_V_per_m2": 4.5, "asymmetry": 0.0, "isotope": "105Pd", "quadrupole_coupling_size_MHz": 71.8, "highest_NQR_line_MHz": 21.5}, "Au": {"Vzz_1e21_V_per_m2": 6.03, "asymmetry": 0.0, "Vzz_axis": "along c (towards a neighbouring Al)", "isotope": "197Au", "quadrupole_coupling_size_MHz": 79.7, "highest_NQR_line_MHz": 39.9}, "Al1": {"Vzz_1e21_V_per_m2": -0.98, "asymmetry": 0.0, "isotope": "27Al", "quadrupole_coupling_size_MHz": 3.49, "highest_NQR_line_MHz": 1.05}, "Al2": {"Vzz_1e21_V_per_m2": -0.25, "asymmetry": 0.0, "isotope": "27Al", "quadrupole_coupling_size_MHz": 0.896, "highest_NQR_line_MHz": 0.269}}}, "ground_state": {"method": "r²SCAN", "program": "our DFT code", "energy_above_hull_meV_per_atom": 0, "magnetic_order": "none"}, "notes_on_the_results": {"notes": ["By Löwdin's projections in our DFT code, Au's d orbitals hold 9.52 electrons, and dxy + dx²−y² − (dxz + dyz)/2 − dz² is −0.01, with z along the axis of Vzz. These counts move charge from anions to cations, so they compare only between sites with like neighbours, and to about 0.03 electron. A positive imbalance makes Vzz more positive, but uneven p orbitals, which aren't counted, often outweigh it.", "The gradient at Pd is what is left of large parts that cancel. In our repeats of gradients over 0.3 × 10²¹ V/m² that passed our other checks, our DFT code's and VASP's sizes differed by over a quarter at 3 of 36 sites of Pd.", "The gradient at Au is less sure than the known error says. Those of linear gold(I) were 11 to 38% too small, and those of square-planar gold(III) up to 1.9 mm/s off, most of all where the measured one is near zero."]}, "run_times": {"this_property": ["Our DFT code, r²SCAN single point with electric field gradients (10 atoms, 1,960 k-points): 2.5 min on 4 vCPUs (Intel Xeon).", "Our DFT code, r²SCAN single point with electric field gradients on a coarser k-mesh as a check (10 atoms, 968 k-points): 27 s on 4 vCPUs (Intel Xeon).", "Our DFT code, r²SCAN single point (10 atoms, 432 k-points): 26 s on 4 vCPUs (AMD EPYC).", "Together these used 13 vCPU-minutes."]}}